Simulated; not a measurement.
{"formula": "Mn3SiS2F6", "space_group": "C2", "property": "band gap and magnetic moments under pressure", "method": {"name": "r²SCAN+U (U = 1.7 eV on Mn), from cells of slightly less and more volume with the shape and atoms relaxed, at 0 K", "program": "dft", "known_error": "In our tests of r²SCAN on nine mostly stiff crystals without moments, the gap's dE/d ln V was on average 1.0 eV from the measured one and its dE/dP 7 meV per GPa, though a soft crystal's error per GPa can be many times that, and those tests say nothing of a magnet's slopes."}, "notes": ["The remaining notes are on the crystal's structure and ground state.", "In our tests on five chlorides and bromides, the gap in r²SCAN with a U was up to 1.5 eV too narrow. We have tested no fluoride, whose gap may be several eV too narrow.", "r²SCAN+U can choose the wrong magnetic order, or give one to a crystal that really has none."], "caution": "Some of these results are doubtful; see the notes after them.", "structure": {"cell": {"a": 12.866, "b": 6.07, "c": 4.383, "beta": 94.44}, "sites": [["Mn", "2a", 0, 0, 0], ["Mn", "4c", 0.2421, 0.1639, 0.7344], ["Si", "2b", 0, 0.514, 0.5], ["S", "4c", 0.1832, 0.0255, 0.218], ["F", "4c", 0.0526, 0.7139, 0.7342], ["F", "4c", 0.0539, 0.3116, 0.7323], ["F", "4c", 0.1078, 0.512, 0.3058]], "relaxed_in": "r²SCAN+U (U = 1.7 eV on Mn)", "starting_structure": "a calculated one from the Open Quantum Materials Database"}, "values": {"gap_slope_with_pressure_meV_per_GPa": null, "gap_slope_with_log_volume_eV": null, "least_direct_gap_slope_with_log_volume_eV": null, "log_moment_slope_with_log_volume": 0.08, "hydrostatic_bulk_modulus_GPa": 62.8}, "ground_state": {"method": "r²SCAN+U", "program": "dft", "energy_above_hull_meV_per_atom": 60, "band_gap_eV": 3.3, "magnetic_order": "ferrimagnetic"}, "notes_on_the_results": {"notes": ["With 2% less and more volume (steps of 0.02 in ln V), and the shape and atoms relaxed, in the same magnetic order, the pressure changes by +1.34 and −1.17 GPa, which is a bulk modulus of 62.8 GPa. Each 1% of volume changes a by 0.59%, b by 0.15% and c by 0.27%, and the angles too.", "The r²SCAN+U gap changes by +50 meV when squeezed and by −73 meV when stretched. Those make no single slope. The squeezed side alone gives a dE/d ln V of −2.48 eV and the stretched side −3.63, and neither counts as a result.", "The least direct gap changes by +15 meV when squeezed and by −63 meV when stretched. Those make no single slope. The squeezed side alone gives a dE/d ln V of −0.77 eV and the stretched side −3.14, and neither counts as a result.", "The integral of the spin density's size, which is 1.23 μB per atom, changes by −0.17% when squeezed and by +0.16% when stretched, so d ln m/d ln V is 0.08. The net moment doesn't change.", "The remaining notes are on the crystal's structure and ground state.", "The crystal's relaxation began in space group P-3m1 with 12 atoms in the primitive cell, and didn't keep that symmetry.", "In rougher runs, whose k-points may differ, another magnetic order lies only 2.9 meV per Mn below the one that is given, and has a gap in r²SCAN+U that is about 0.7 eV wider."]}, "run_times": {"this_property": ["r²SCAN+U relaxation in a fixed cell, 11 runs (24 atoms, 120 k-points, spin-polarised): from 1.7 min (3 steps) to 4.8 min (6 steps) on 16 vCPUs (AMD EPYC), summing to 31 min.", "r²SCAN+U single point, 3 runs (12 atoms, 240 k-points, spin-polarised): 22 to 27 s each on 16 vCPUs (AMD EPYC), summing to 72 s.", "r²SCAN+U single point with band energies, 3 runs (12 atoms, 240 k-points, bands at 108 k-points, spin-polarised): 29 to 42 s each on 16 vCPUs (AMD EPYC), summing to 1.7 min.", "Together these used 9.1 vCPU-hours."]}}